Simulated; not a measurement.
{"formula": "CuSO4", "space_group": "Pnma", "property": "the electronic and static permittivities, Born charges and optical vibrations at Γ", "method": {"name": "the dielectric response, starting from the crystal as relaxed in r²SCAN0", "program": "our DFT code", "run_in": "PBEsol+U", "as_run": ["Perturbation theory here doesn't take r²SCAN0 with spin, so the crystal was relaxed again in PBEsol+U, with a U of 7 eV on Cu. Its cell is then 1.6% larger, and its gap on the k-mesh is 1.71 eV."], "in_general": "Perturbation theory gives the electronic permittivity and Born charges, without dispersion corrections. Where it can't take the ground state's functional, the crystal is relaxed in another. Harmonic vibrations give the ions' part. Against measurements, r²SCAN's electronic permittivity was typically 5% off (HSE06's 2%), at worst 31% high or 66% low, and the top frequency 3%. Across 120 crystals, r²SCAN's static permittivity was typically 4% off below 20, and 21% above. Our DFT code gives the electrons' response and force constants. A repeat uses VASP. Our own scripts take slopes where VASP gives only forces or Berry phases, impose symmetry and sum rules, find the modes, and apply Gonze and Lee's formulas.", "caveats": ["In our tests on other crystals, without a U, PBEsol's electronic permittivity was typically 10% above measurement, and more at narrow gaps."]}, "notes": ["Perturbation theory here doesn't take r²SCAN0 with spin, so the crystal was relaxed again in PBEsol+U, with a U of 7 eV on Cu. Its cell is then 1.6% larger, and its gap on the k-mesh is 1.71 eV. In our tests on other crystals, without a U, PBEsol's electronic permittivity was typically 10% above measurement, and more at narrow gaps.", "Our DFT code calculated the response to a field and the vibrations at Γ by perturbation theory in PBEsol+U, for the relaxed crystal, in its magnetic order."], "structure": {"cell": {"a": 8.377, "b": 6.661, "c": 4.809}, "sites": [["Cu", "4a", 0, 0, 0], ["S", "4c", 0.183, 0.25, 0.4504], ["O", "4c", 0.1286, 0.25, 0.7354], ["O", "4c", 0.3623, 0.25, 0.439], ["O", "8d", 0.1316, 0.0679, 0.3085]], "relaxed_in": "r²SCAN0", "starting_structure": "a measured one from the Crystallography Open Database"}, "values": {"electronic_permittivity": 3.76, "static_permittivity": 8.6, "refractive_index": 1.939, "birefringence": 0.058, "lowest_optical_vibration_at_Γ_in_cm⁻¹": 63, "highest_vibration_at_Γ_without_the_longitudinal_shift_in_cm⁻¹": 1164, "highest_vibration_at_Γ_with_the_longitudinal_shift_in_cm⁻¹": 1249}, "notes_on_the_results": {"notes": ["Electronic permittivity ε∞, with the ions held: 3.84 along a, 3.83 along b and 3.62 along c, with a mean of 3.76. Well below the gap and above the vibrations, the mean gives a refractive index of 1.939, and the birefringence is 0.058.", "Born charges in e, as means over directions: Cu +2.38 (principal values +2.04, +2.41 and +2.69), S +4.09 (principal values +3.72, +3.91 and +4.65), O1 −1.58 (principal values −2.65, −1.17 and −0.91), O2 −1.73 (principal values −3.03, −1.40 and −0.77), O3 −1.58 (principal values −2.99, −0.92 and −0.84).", "Static permittivity, with the ions free and the cell held: 9.13 along a, 8.88 along b and 7.94 along c, with a mean of 8.65. Of the 4.89 that the ions add to the mean, 0.70 comes from the vibration at 130 cm⁻¹ (kinetic energy 59% Cu and 35% O), 0.67 from that at 68 cm⁻¹ (91% Cu) and 0.60 from that at 148 cm⁻¹ (78% Cu and 20% O). The polar vibrations' mean frequency, weighted by what each adds and taken over inverse squares, is 132 cm⁻¹.", "Optical vibrations at Γ, without the longitudinal shift, run from 63 to 1164 cm⁻¹, and number 69. The lowest one's kinetic energy is 95% Cu, and the highest one's 55% O and 45% S. With the field that a long polar wave brings, the highest frequency in any direction is 1249 cm⁻¹."]}, "run_times": {"this_calculation": ["Our DFT code, PBEsol+U single point, 4 runs (24 atoms, spin-polarised): from 10 s (24 k-points, light settings) to 29 s (36 k-points) on 4 vCPUs (AMD EPYC), summing to 67 s.", "Our DFT code, PBEsol+U single point (24 atoms, 144 k-points, spin-polarised): 23 s on 16 vCPUs (AMD EPYC).", "Our DFT code, PBEsol+U search for the lowest filling of the orbitals, 2 runs (24 atoms, 12 k-points, spin-polarised, light settings): 7 to 28 s each on 4 vCPUs (AMD EPYC).", "Our DFT code, PBEsol+U relaxation (24 atoms, 36 k-points, spin-polarised, 7 steps): 46 s on 16 vCPUs (AMD EPYC).", "Our DFT code, PBEsol+U single point with band energies, 3 runs (24 atoms, 144 k-points, spin-polarised): from 23 s (bands at 10 k-points) to 36 s (bands at 96 k-points) on 16 vCPUs (AMD EPYC), summing to 87 s.", "Our DFT code, PBEsol+U DFPT Γ-point phonons, permittivity and Born charges with their ground state (24 atoms, 60 k-points, 240-point k-mesh for the field's response in a reduced basis, spin-polarised): 29 min on 16 vCPUs (AMD EPYC).", "Together these used 8.5 vCPU-hours."]}}